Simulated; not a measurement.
{"formula": "Sc6MnCu5", "space_group": "Immm", "property": "electric field gradients and quadrupole couplings", "method": {"name": "r²SCAN", "program": "dft", "known_error": "In our tests on 74 crystals, none a known magnet or with a U, 83 quadrupole couplings lay typically 10% from the measured ones, but small ones can be far off, and in four salts with nearly degenerate d orbitals Fe's Mössbauer splittings were mostly 1.6 to 3 times too large."}, "notes": ["The gradients are for atoms at rest. Vzz is the tensor's principal value of largest size. A coupling is the size of eQVzz/h, for the isotope's tabulated quadrupole moment Q (Stone, IAEA, INDC(NDS)-0833, 2021). A site's number counts its element's sites in the structure's order.", "The gradients are those of the magnetic state, whose order, uneven filling of the orbitals or slight distortion can give a site a gradient or an asymmetry that the structure's symmetry forbids. Where it makes a site's atoms differ, the largest is given. An NQR line leaves out the hyperfine field of that order, which would split it.", "The remaining notes are on the crystal's structure and ground state.", "r²SCAN can give a metal moments that are too large, or that the real one lacks, and can choose the wrong order."], "caution": "Some of these results are doubtful; see the notes after them.", "values": {"sites": {"Sc1": {"Vzz_1e21_V_per_m2": -0.54, "asymmetry": 0.7, "isotope": "45Sc", "quadrupole_coupling_size_MHz": 2.9, "highest_NQR_line_MHz": 0.588}, "Sc2": {"Vzz_1e21_V_per_m2": 0.15, "asymmetry": 0.14, "isotope": "45Sc", "quadrupole_coupling_size_MHz": 0.777, "highest_NQR_line_MHz": 0.166}, "Mn": {"Vzz_1e21_V_per_m2": -2.04, "asymmetry": 0.77, "isotope": "55Mn", "quadrupole_coupling_size_MHz": 16.3, "highest_NQR_line_MHz": 4.48}, "Cu1": {"Vzz_1e21_V_per_m2": 1.29, "asymmetry": 0.58, "Vzz_axis": "along a", "isotope": "63Cu", "quadrupole_coupling_size_MHz": 6.88, "highest_NQR_line_MHz": 3.63}, "Cu2": {"Vzz_1e21_V_per_m2": 1.1, "asymmetry": 0.36, "Vzz_axis": "along b", "isotope": "63Cu", "quadrupole_coupling_size_MHz": 5.87, "highest_NQR_line_MHz": 3.0}, "Cu3": {"Vzz_1e21_V_per_m2": 0.48, "asymmetry": 0.54, "Vzz_axis": "along c", "isotope": "63Cu", "quadrupole_coupling_size_MHz": 2.56, "highest_NQR_line_MHz": 1.34}}}, "structure": {"cell": {"a": 4.596, "b": 6.515, "c": 13.94}, "sites": [["Sc", "4g", 0, 0.2608, 0], ["Sc", "8l", 0, 0.2468, 0.3285], ["Mn", "2b", 0, 0.5, 0.5], ["Cu", "2c", 0.5, 0.5, 0], ["Cu", "4i", 0, 0, 0.1527], ["Cu", "4j", 0.5, 0, 0.3367]], "relaxed_in": "r²SCAN", "starting_structure": "a calculated one from the Alexandria database"}, "ground_state": {"method": "r²SCAN", "program": "dft", "energy_above_hull_meV_per_atom": 37, "magnetic_order": "antiferromagnetic"}, "notes_on_the_results": {"notes": ["By Löwdin's projections, Cu1's d orbitals hold 9.68 electrons, and dxy + dx²−y² − (dxz + dyz)/2 − dz² is 0.00, with z along the axis of Vzz; Cu2's d orbitals hold 9.68 electrons, and dxy + dx²−y² − (dxz + dyz)/2 − dz² is 0.00, with z along the axis of Vzz; Cu3's d orbitals hold 9.69 electrons, and dxy + dx²−y² − (dxz + dyz)/2 − dz² is 0.00, with z along the axis of Vzz. These counts move charge from anions to cations, so they compare only between sites with like neighbours, and to about 0.03 electron. A positive imbalance makes Vzz more positive, but uneven p orbitals, which aren't counted, often outweigh it.", "At Sc1, Sc2 and Mn, a coarser mesh of k-points may change the gradient by up to a quarter, or by 0.04 × 10²¹ V/m² where it is small."]}, "run_times": {"this_property": ["r²SCAN single point with electric field gradients, 2 runs (24 atoms, spin-polarised): 54 s (216 k-points) and 1.8 min (420 k-points) on 16 vCPUs (AMD EPYC).", "r²SCAN single point (24 atoms, 216 k-points, spin-polarised): 88 s on 16 vCPUs (AMD EPYC).", "Together these used 66 vCPU-minutes."]}}